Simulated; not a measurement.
{"formula": "Ag4BiF10", "space_group": "I4/m", "property": "relaxed structure and formation energy", "method": {"name": "r²SCAN", "program": "dft", "known_error": "On oxides and halides in our tests, it missed measured formation enthalpies by 0.07 eV per atom and volumes by 1% on average. Its competing phases and elements may have used any of our builds. Put on one zero, their energies agreed within 0.13 meV per atom in nine of ten, but about one magnetic run in fifty ended in another state."}, "notes": ["A learned potential took the relaxation's first steps, and DFT finished it. No distortion of lower symmetry was looked for, except any that an order of spins or orbitals brings, so the crystal may be unstable against one.", "The values with spin–orbit coupling rest on a further run, with no atom moved and the spins started along c. All the others leave it out. In our tests on four compounds of Pb, formation energies lay 0.12 eV per atom below measured enthalpies on average without the coupling, and 0.03 below with it.", "The hull is built from a list of measured and predicted phases of these elements, in the same method. Most of those were relaxed by a learned potential and then loosely by DFT, which in a few left the potential's cell as it was.", "In our tests the cohesive energies of 22 transition metals missed by 0.4 eV per atom on average, and a compound carries its elements' errors in proportion.", "Without spin–orbit coupling, which lowers free atoms of Tl, Pb, Bi and Po, the cohesive energy is too high.", "A label such as F1 counts that element's sites, in the structure's order.", "The formation energy is relative to fcc Ag, rhombohedral Bi and F₂ molecules.", "Our list of phases has no other structure of this formula, so none was compared.", "Without a U, r²SCAN can turn an insulating oxide or halide with moments into a metal.", "r²SCAN can give a metal moments that are too large, or that the real one lacks, and can choose the wrong order."], "caution": "Some of these results are doubtful; see the notes after them.", "values": {"formation_energy_eV_per_atom": -1.587, "energy_above_hull_meV_per_atom": 66, "cohesive_energy_eV_per_atom": 3.09, "band_gap_eV": 0.0, "states_at_fermi_level_per_eV_per_atom": 0.23, "unenhanced_sommerfeld_coefficient_mJ_per_K2_per_mol_of_atoms": 0.53, "density_g_per_cm3": 6.65, "volume_Å3_per_atom": 13.82, "magnetic_order": "ferromagnetic", "kind_of_order_is_decided_in_this_method": true, "net_moment_μB_per_formula_unit": 3.0, "formation_energy_with_spin_orbit_eV_per_atom": -1.549, "band_gap_with_spin_orbit_eV": 0.0, "states_at_fermi_level_with_spin_orbit_per_eV_per_atom": 0.22, "dimensions_of_bonding": 3, "is_polar": false, "nearest_neighbours_Å": {"Ag–F": 2.23, "Bi–F": 2.34}, "neighbours": {"Ag": "8 F at 2.23 to 2.53 Å [AgF₈ cube]", "Bi": "8 F at 2.34 Å [BiF₈ cube]", "F1": "4 Ag at 2.34 Å", "F2": "3 Ag (1 at 2.23, 1 at 2.49 and 1 at 2.53 Å) and 1 Bi at 2.34 Å"}, "shortest_distances_of_other_pairs_Å": {"Ag–Ag": 3.78, "Ag–Bi": 3.89}, "lowest_mixture_of_other_formulas": [{"formula": "AgF2", "space_group": "Pbca", "share_of_atoms": 0.525, "formation_energy_eV_per_atom": -1.328, "structure_is_from": "the Materials Project"}, {"formula": "AgBi4F13", "space_group": "I-4", "share_of_atoms": 0.3, "formation_energy_eV_per_atom": -2.462, "structure_is_by_analogy": true}, {"formula": "Ag3F4", "space_group": "I-42d", "share_of_atoms": 0.175, "formation_energy_eV_per_atom": -1.241, "structure_is_by_analogy": true}], "energy_above_that_mixture_meV_per_atom": 66}, "structure": {"cell": {"a": 8.682, "c": 5.5}, "sites": [["Ag", "8h", 0.1967, 0.4066, 0], ["Bi", "2a", 0, 0, 0], ["F", "4d", 0, 0.5, 0.25], ["F", "16i", 0.1193, 0.1808, 0.2524]], "relaxed_in": "r²SCAN", "before_relaxation": {"source": "a calculated one from the Alexandria database", "space_group": "I4/m", "cell": {"a": 8.832, "c": 5.57}, "sites": [["Ag", "8h", 0.1976, 0.4054, 0], ["Bi", "2a", 0, 0, 0], ["F", "4d", 0, 0.5, 0.25], ["F", "16i", 0.1147, 0.184, 0.2496]]}}, "notes_on_the_results": {"notes": ["The states at the Fermi level are averaged over about 0.1 eV. Its bands overlap so little that this average may be what gives it most of them, so they and the Sommerfeld coefficient are only rough.", "Through its 8 F, Ag shares edges with 9 Ag and 3 Bi. Through its 8 F, Bi shares edges with 12 Ag.", "It has no gap, as the valence and conduction bands overlap, by at least 0.11 eV.", "With spin–orbit coupling it has no gap, as the valence and conduction bands, of both spins together, overlap by at least 0.08 eV. Without it there is none, as they overlap by at least 0.11 eV. The two overlaps come from different k-points, so a change in them needn't all be the coupling's."]}, "run_times": {"relaxation_and_ground_state": ["The learned potential PET-MAD, first guess at the structure, which DFT may not use (15 atoms): 16 s on 4 vCPUs (AMD EPYC).", "r²SCAN single point, 2 runs (15 atoms): 9 s (45 k-points, spin-polarised) and 9 s (160 k-points, light settings) on 4 vCPUs (AMD EPYC).", "r²SCAN single point, 14 runs (spin-polarised): from 6 s (15 atoms, 160 k-points, light settings) to 41 s (30 atoms, 324 k-points) on 16 vCPUs (AMD EPYC), summing to 3.5 min.", "r²SCAN relaxation (15 atoms, 180 k-points, spin-polarised, 6 steps): 18 s on 16 vCPUs (AMD EPYC).", "r²SCAN single point with band energies, 4 runs (15 atoms, 648 k-points, spin-polarised): from 19 s (bands at 40 k-points) to 33 s (bands at 191 k-points) on 16 vCPUs (AMD EPYC), summing to 96 s.", "r²SCAN single point with density of states (15 atoms, 6×6×6 k-mesh, 12×12×12 k-mesh for the density of states, spin-polarised): 13 s on 16 vCPUs (AMD EPYC).", "r²SCAN+SOC single point with density of states (15 atoms, 6×6×6 k-mesh, 12×12×12 k-mesh for the density of states): 80 s on 16 vCPUs (AMD EPYC).", "r²SCAN+SOC single point with band energies (15 atoms, 6×6×6 k-mesh, bands at 15 k-points): 31 s on 16 vCPUs (AMD EPYC).", "Together these used 2.0 vCPU-hours."]}}